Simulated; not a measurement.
{"formula": "BiCoSe", "space_group": "P2_13", "property": "point defect", "of": {"defect": "Bi vacancy"}, "method": {"name": "DD-RSH-CAM supercell at one k-point, with the atoms held where r²SCAN left them after a search in PBEsol, and corrected for its size", "program": "VASP 6.6.1, with our DFT code for the band gap and the permittivities, and pydefect 0.10.1 for the correction"}, "notes": ["Charges from +3 to −1 were calculated, in a supercell of 48 atoms whose images lie 10.6 Å apart. There, at one mean-value k-point, away from Γ, VASP relaxed 18 defect structures with PBEsol, and then, with r²SCAN, the best at each charge that the defect held. A relaxation stops, often at its first step in the second functional, once it is predicted to gain under 4 meV more in the first or 8 meV in the second, and that gain is counted. One that runs out of steps may have up to 50 meV left. The size correction (after Kumagai and Oba) uses a static permittivity of 35, from our DFT code's perturbation theory with r²SCAN. That functional gives this crystal a direct gap of only 0.54 eV, so the permittivity is a rough one, from a coarse k-mesh that avoids the points of high symmetry.", "The remaining notes are on the crystal's structure and ground state.", "Without spin–orbit coupling, the gap in r²SCAN of a compound of Pb, Bi or Po can be far wider than the real one, as it is in PbTe and Bi₂Te₃.", "With spin–orbit coupling a gap in r²SCAN is usually too narrow, so it needn't be nearer the real one than the gap without.", "r²SCAN puts the magnetic metals Cr, Fe and Co too low in energy beside many of their compounds, so this crystal's energy above the hull may be too high."], "caution": "Some of these results are doubtful; see the notes after them.", "values": {"stable_charges": null, "transition_levels": null}, "structure": {"cell": {"a": 6.133}, "sites": [["Bi", "4a", 0.3658, 0.3658, 0.3658], ["Co", "4a", 0.0172, 0.0172, 0.0172], ["Se", "4a", 0.6257, 0.6257, 0.6257]], "relaxed_in": "r²SCAN", "starting_structure": "a calculated one from the Alexandria database"}, "ground_state": {"method": "r²SCAN", "program": "our DFT code", "energy_above_hull_meV_per_atom": 115, "magnetic_order": "none"}, "notes_on_the_results": {"notes": ["Those differ slightly, which adds to the error of any difference between the runs, and can by itself fail a check.", "VASP then ran DD-RSH-CAM on three of the defect's structures and on the perfect cell, with the atoms held. Those are the states that were stable in r²SCAN or might become so, and the hybrid hasn't tested any other charge. The valence-band top is the perfect cell's highest level, moved by r²SCAN's step from its k-point to the true top, and the gap of 1.1 eV is DD-RSH-CAM's by our DFT code. These values leave out spin–orbit coupling, which narrows the ground state's gap by 0.11 eV. DD-RSH-CAM's share of exact exchange falls from 100% at short range to 3% at long range, which is the inverse of the crystal's electronic permittivity, and is half way between at 0.4 Å. Where a band edge is made of d levels whose shell isn't full, DD-RSH-CAM's gap can be far too wide: by 1 to 3 eV in the monoxides from MnO to NiO (Liu et al., 2020, J. Phys.: Condens. Matter 32, 015502). In our tests it is 0.7 eV too wide in TiO₂, whose shell is empty, and in LiCoO₂, whose cobalt has no moment, it is 6.5 eV where HSE06 gives 4.2.", "Its levels in DD-RSH-CAM aren't settled, since not every run finished soundly.", "Counting from the valence-band top, the study from r²SCAN's energies, in HSE06's gap of 0.8 eV, has (+3/+2) at 0.22 eV; (+2/0) unsettled at 0.33 eV. That puts (+3/+2) 0.60 eV below HSE06's conduction-band bottom. Not all of that study's levels are settled.", "These further numbers aren't settled. A state at a charge of +3 isn't counted, since some of the charge is in a band. DD-RSH-CAM has only that state, and so no level.", "The remaining notes are on the crystal's structure and ground state.", "Learned potentials relaxed some other structures of this formula and put them higher, and DFT didn't calculate them, so one may still be lower."], "on_the_method": {"known_error": "This sort of defect wasn't checked systematically, but donors' levels deeper than 0.1 eV were 0.4 eV from measured ones on average, and anion vacancies' 0.2 eV."}}, "run_times": {"this_property": ["Our DFT code, r²SCAN DFPT permittivity and Born charges with their ground state (12 atoms, 250 k-points, further k-points of its own for the field's response): 83 s on 16 vCPUs (Intel Xeon).", "Our DFT code, RPA@r²SCAN dielectric matrix at one q-point with its ground state (12 atoms, 4 k-points, 962 empty bands, 150 eV screening cutoff): 26 s on 16 vCPUs (Intel Xeon).", "Our DFT code, DD-RSH-CAM single point (12 atoms, 54 k-points): 82 s on 16 vCPUs (Intel Xeon).", "Our DFT code, DD-RSH-CAM's screened stand-in single point with band energies (12 atoms, 54 k-points, bands at 3 k-points): 3.6 min on 16 vCPUs (Intel Xeon).", "Our DFT code, HSE06 single point with band energies (12 atoms, 54 k-points, bands at 3 k-points): 2.3 min on 16 vCPUs (Intel Xeon).", "Our DFT code, HSE06 single point (12 atoms, 54 k-points): 58 s on 16 vCPUs (Intel Xeon).", "Our DFT code, r²SCAN single point with band energies (12 atoms, 5×5×5 k-mesh, bands at 4 k-points): 24 s on 4 vCPUs (Intel Xeon).", "Our DFT code, r²SCAN DFPT permittivity and Born charges with their ground state (12 atoms, 32 k-points): 28 min on 4 vCPUs (Intel Xeon).", "Our DFT code, r²SCAN DFPT Γ-point phonons with their ground state (12 atoms, 32 k-points): 23 min on 16 vCPUs (Intel Xeon).", "pydefect, finite-size charge corrections, 22 runs: 1 to 4 s each on 4 vCPUs, summing to 48 s.", "Its runs, timed or not, include those on the perfect crystal, and the semilocal search for the defect's structures."]}}